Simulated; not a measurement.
{"formula": "YGaCl4", "space_group": "C2/c", "property": "relaxed structure and formation energy", "method": {"name": "r²SCAN+rVV10", "program": "dft"}, "notes": ["The hull is built from a list of measured and predicted phases of these elements, in the same method. Most of those were relaxed by a learned potential and then loosely by DFT, which in a few left the potential's cell as it was.", "In our tests the cohesive energies of 22 transition metals missed by 0.4 eV per atom on average, and a compound carries its elements' errors in proportion.", "A label such as Cl1 counts that element's sites, in the structure's order.", "Our list of phases has no other structure of this formula, so none was compared.", "The gap of a halide in r²SCAN+rVV10 is typically 25 to 35% too narrow, by our tests."], "values": {"formation_energy_eV_per_atom": -2.038, "energy_above_hull_meV_per_atom": 80, "cohesive_energy_eV_per_atom": 4.14, "band_gap_eV": 3.74, "gap_is_direct": false, "least_direct_gap_eV": 3.94, "density_g_per_cm3": 2.92, "volume_Å3_per_atom": 28.46, "magnetic_order": "none", "dimensions_of_bonding": 3, "is_polar": false, "nearest_neighbours_Å": {"Y–Cl": 2.6, "Ga–Cl": 2.72}, "neighbours": {"Y": "6 Cl (2 at 2.60 and 4 at 2.66 Å) [YCl₆ octahedron, angles 86 to 94°]", "Ga": "4 Cl (2 at 2.72 and 2 at 2.98 Å) [GaCl₄, all to one side, with angles of 73, 81 and 146°]", "Cl1": "1 Y at 2.60 Å and 2 Ga at 2.72 and 2.98 Å", "Cl2": "2 Y at 2.66 Å (127° apart)"}, "lowest_mixture_of_other_formulas": [{"formula": "YCl3", "space_group": "Cmcm", "share_of_atoms": 0.667, "formation_energy_eV_per_atom": -2.705, "structure_is_from": "our own calculations"}, {"formula": "GaCl2", "space_group": "C2/m", "share_of_atoms": 0.25, "formation_energy_eV_per_atom": -1.258, "structure_is_by_analogy": true}, {"formula": "Ga", "share_of_atoms": 0.083}], "energy_above_that_mixture_meV_per_atom": 80}, "structure": {"cell": {"a": 15.795, "b": 6.425, "c": 7.034, "beta": 106.92}, "sites": [["Y", "4c", 0.25, 0.25, 0], ["Ga", "4e", 0, 0.2278, 0.25], ["Cl", "8f", 0.0944, 0.0924, 0.9613], ["Cl", "8f", 0.1893, 0.4144, 0.6394]], "relaxed_in": "r²SCAN+rVV10", "before_relaxation": {"source": "a calculated one from the Alexandria database", "space_group": "C2/c", "cell": {"a": 16.21, "b": 6.68, "c": 7.318, "beta": 104.09}, "sites": [["Y", "4c", 0.25, 0.25, 0], ["Ga", "4e", 0, 0.1994, 0.25], ["Cl", "8f", 0.097, 0.0997, 0.9603], ["Cl", "8f", 0.1952, 0.4371, 0.6682]]}}, "notes_on_the_results": {"notes": ["DFT reaches this structure both by itself and after a learned potential has taken the relaxation's first steps. No distortion of lower symmetry was looked for, except any that an order of spins or orbitals brings, so the crystal may be unstable against one.", "Through its 6 Cl, Y shares corners with 4 Y (Y–Cl–Y 127°) and 4 Ga. Through its 4 Cl, Ga shares edges with 2 Ga, and corners with 4 Y.", "The formation energy is relative to hcp Y (ferromagnetic in r²SCAN+rVV10, unlike the real metal; the moments lower that metal by about 40 meV per Y atom), α-Ga and Cl₂ molecules.", "The YCl₃ in the mixture lies 29 meV per atom below a measured form, which is in space group C2/m (COD 1528118).", "The GaCl₂ in the mixture lies 30 meV per atom below a measured form, which is in space group Pnna (COD 2107309).", "No moments survive from a start with parallel spins.", "The band gap is indirect, from Γ to the zone-boundary point k = (0.5, 0.5, −0.5). The least direct gap lies at the zone-boundary point k = (1, 0, 0). Here k is in the reciprocal axes of the conventional cell."], "on_the_method": {"known_error": "On compounds with a large volume per atom in our tests, it missed measured formation enthalpies by 0.06 eV per atom and volumes by 1.7% on average. Its competing phases and elements may have used any of our builds. Put on one zero, their energies agreed within 0.13 meV per atom in nine of ten, but about one magnetic run in fifty ended in another state."}}, "run_times": {"relaxation_and_ground_state": ["The learned potential PET-MAD, first guess at the structure, which DFT may not use (12 atoms): 14 s on 4 vCPUs (AMD EPYC).", "r²SCAN+rVV10 single point, 2 runs (12 atoms, spin-polarised): 28 s (36 k-points) and 29 s (30 k-points) on 4 vCPUs (Intel Xeon).", "r²SCAN+rVV10 relaxation, 2 runs (12 atoms): 13 s (36 k-points, 7 steps) and 20 s (120 k-points, 2 steps) on 16 vCPUs (Intel Xeon).", "r²SCAN+rVV10 relaxation, 2 runs (12 atoms): 8 s (15 k-points, 6 steps) and 14 s (16 k-points, 3 steps) on 4 vCPUs.", "r²SCAN+rVV10 single point with band energies, 2 runs (12 atoms, 36 k-points): 9 s (bands at 47 k-points) and 12 s (bands at 85 k-points) on 16 vCPUs (Intel Xeon).", "Together these used 21 vCPU-minutes."]}}